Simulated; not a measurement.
{"formula": "Sc6GeAs2Se3", "space_group": "C2/m", "property": "relaxed structure and formation energy", "method": {"name": "r²SCAN", "program": "dft", "known_error": "On compounds other than oxides and halides in our tests, it missed measured formation enthalpies by 0.06 eV per atom and volumes by 1.6% on average. Its competing phases and elements may have used any of our builds. Put on one zero, their energies agreed within 0.13 meV per atom in nine of ten, but about one magnetic run in fifty ended in another state."}, "notes": ["A learned potential took the relaxation's first steps, and DFT finished it. No distortion of lower symmetry was looked for, except any that an order of spins or orbitals brings, so the crystal may be unstable against one.", "The hull is built from a list of measured and predicted phases of these elements, in the same method. Most of those were relaxed by a learned potential and then loosely by DFT, which in a few left the potential's cell as it was.", "In our tests the cohesive energies of 22 transition metals missed by 0.4 eV per atom on average, and a compound carries its elements' errors in proportion.", "The states at the Fermi level are averaged over about 0.1 eV.", "A label such as Sc1 counts that element's sites, in the structure's order.", "The formation energy is relative to hcp Sc (ferromagnetic in r²SCAN, unlike the real metal; the moments lower that metal by about 40 meV per Sc atom), diamond Ge, black As (not its usual form) and trigonal Se.", "Our list of phases has no other structure of this formula, so none was compared."], "structure": {"cell": {"a": 16.931, "b": 3.868, "c": 7.774, "beta": 103.67}, "sites": [["Sc", "4i", 0.162, 0, 0.0885], ["Sc", "4i", 0.1696, 0, 0.5758], ["Sc", "4i", 0.4979, 0, 0.7597], ["Ge", "2a", 0, 0, 0], ["As", "4i", 0.3332, 0, 0.6663], ["Se", "2c", 0, 0, 0.5], ["Se", "4i", 0.3323, 0, 0.1674]], "relaxed_in": "r²SCAN", "before_relaxation": {"source": "a calculated one from the Alexandria database", "space_group": "C2/m", "cell": {"a": 16.977, "b": 3.88, "c": 7.793, "beta": 103.66}, "sites": [["Sc", "4i", 0.1624, 0, 0.0884], ["Sc", "4i", 0.1696, 0, 0.5758], ["Sc", "4i", 0.4981, 0, 0.7589], ["Ge", "2a", 0, 0, 0], ["As", "4i", 0.3333, 0, 0.6666], ["Se", "2c", 0, 0, 0.5], ["Se", "4i", 0.3323, 0, 0.1674]]}}, "values": {"formation_energy_eV_per_atom": -1.662, "energy_above_hull_meV_per_atom": 2, "cohesive_energy_eV_per_atom": 5.11, "band_gap_eV": 0.0, "states_at_fermi_level_per_eV_per_atom": 0.32, "unenhanced_sommerfeld_coefficient_mJ_per_K2_per_mol_of_atoms": 0.76, "density_g_per_cm3": 4.89, "volume_Å3_per_atom": 20.61, "magnetic_order": "none", "dimensions_of_bonding": 3, "is_polar": false, "nearest_neighbours_Å": {"Sc–Ge": 2.66, "Sc–As": 2.69, "Sc–Se": 2.79}, "neighbours": {"Sc1": "1 Ge at 2.66 Å, 2 As at 2.70 Å and 3 Se (2 at 2.79 and 1 at 2.80 Å)", "Sc2": "3 As at 2.69 Å and 3 Se at 2.79 Å [ScAs₃Se₃ octahedron]", "Sc3": "2 Ge at 2.68 Å, 1 As at 2.71 Å and 3 Se (1 at 2.79 and 2 at 2.80 Å)", "Ge": "6 Sc (2 at 2.66 and 4 at 2.68 Å) [octahedron]", "As": "6 Sc (3 at 2.69, 2 at 2.70 and 1 at 2.71 Å)", "Se1 and Se2": "6 Sc at 2.79 to 2.80 Å"}, "shortest_distances_of_other_pairs_Å": {"Sc–Sc": 3.72, "Ge–Ge": 3.87}, "lowest_mixture_of_other_formulas": [{"formula": "Sc3As2Se", "space_group": "Immm", "share_of_atoms": 0.5, "formation_energy_eV_per_atom": -1.724, "structure_is_from": "OQMD"}, {"formula": "Sc3GeSe2", "space_group": "Immm", "share_of_atoms": 0.5, "formation_energy_eV_per_atom": -1.603, "structure_is_from": "OQMD"}], "energy_above_that_mixture_meV_per_atom": 2}, "notes_on_the_results": {"notes": ["Through its 2 As and 3 Se, Sc1 shares edges with 8 Sc, and corners with 9 Sc (Sc–As/Se–Sc 86 to 179°). Through its 3 As and 3 Se, Sc2 shares edges with 12 Sc, and corners with 6 Sc (Sc–As/Se–Sc 179 to 180°). Through its 1 As and 3 Se, Sc3 shares edges with 5 Sc, and corners with 10 Sc (Sc–As/Se–Sc 86 to 180°). That count leaves out Ge.", "No lower state came from starting with parallel spins."]}, "run_times": {"relaxation_and_ground_state": ["The learned potential PET-MAD, first guess at the structure, which DFT may not use (12 atoms): 15 s on 4 vCPUs (AMD EPYC).", "r²SCAN single point, 2 runs (12 atoms): 9 s (36 k-points, spin-polarised) and 17 s (135 k-points, light settings) on 4 vCPUs (AMD EPYC).", "r²SCAN single point, 3 runs (12 atoms): from 6 s (135 k-points, spin-polarised, light settings) to 15 s (405 k-points) on 16 vCPUs (AMD EPYC), summing to 30 s.", "r²SCAN relaxation (12 atoms, 160 k-points, 5 steps): 16 s on 16 vCPUs (AMD EPYC).", "r²SCAN single point with band energies (12 atoms, 200 k-points, bands at 282 k-points): 23 s on 16 vCPUs (AMD EPYC).", "Together these used 21 vCPU-minutes."]}}